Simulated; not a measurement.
{"formula": "Rb2Zn2SnTe4", "space_group": "C2/m", "property": "electric field gradients and quadrupole couplings", "method": {"name": "r²SCAN+rVV10", "program": "dft", "known_error": "In our tests on 74 crystals, 83 quadrupole couplings of various elements lay typically 10% from the measured ones, and within 25% four times in five, though small ones can be far off."}, "notes": ["The gradients are for atoms at rest. Vzz is the tensor's principal value of largest size. A coupling is the size of eQVzz/h, for the isotope's tabulated quadrupole moment Q (Stone, IAEA, INDC(NDS)-0833, 2021). A site's number counts its element's sites in the structure's order.", "Spin–orbit coupling is left out, which can move the gradients at and beside Sn and Te. In our tests it moved some heavy elements' by next to nothing, and Bi's in Bi₂Se₃ by over half.", "The remaining notes are on the crystal's structure and ground state.", "Without spin–orbit coupling, a narrow gap in r²SCAN+rVV10 of a compound of Sb, Te, Hg or Tl can be too wide as well as too narrow."], "structure": {"cell": {"a": 16.76, "b": 4.458, "c": 8.583, "beta": 109.8}, "sites": [["Rb", "4i", 0.1297, 0, 0.5477], ["Zn", "4i", 0.3287, 0, 0.0254], ["Sn", "2a", 0, 0, 0], ["Te", "4i", 0.2037, 0, 0.1695], ["Te", "4i", 0.4789, 0, 0.2452]], "relaxed_in": "r²SCAN+rVV10", "starting_structure": "a calculated one from the Alexandria database"}, "values": {"sites": {"Rb": {"Vzz_1e21_V_per_m2": -1.26, "asymmetry": 0.18, "isotope": "87Rb", "quadrupole_coupling_size_MHz": 4.07, "highest_NQR_line_MHz": 2.05}, "Zn": {"Vzz_1e21_V_per_m2": -2.99, "asymmetry": 0.42, "Vzz_axis": "towards a neighbouring Te", "isotope": "67Zn", "quadrupole_coupling_size_MHz": 8.82, "highest_NQR_line_MHz": 2.56}, "Sn": {"Vzz_1e21_V_per_m2": 10.4, "asymmetry": 0.04}, "Te1": {"Vzz_1e21_V_per_m2": -8.88, "asymmetry": 0.45}, "Te2": {"Vzz_1e21_V_per_m2": 15.2, "asymmetry": 0.09}}}, "ground_state": {"method": "r²SCAN+rVV10", "program": "dft", "energy_above_hull_meV_per_atom": 20, "magnetic_order": "none"}, "run_times": {"this_property": ["r²SCAN+rVV10 single point with electric field gradients (9 atoms, 144 k-points): 12 s on 16 vCPUs (Intel Xeon)."]}}